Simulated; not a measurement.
{"formula": "K3Pb2PaO6", "space_group": "P-3m1", "property": "relaxed structure and formation energy", "method": {"name": "r²SCAN", "program": "dft", "known_error": "On compounds of Pa to Cm in our tests, with or without rVV10, it missed over 50 measured formation enthalpies by 0.07 to 0.08 eV per atom and 147 volumes by 2.2% on average. Its competing phases and elements may have used any of our builds. Put on one zero, their energies agreed within 0.13 meV per atom in nine of ten, but about one magnetic run in fifty ended in another state."}, "notes": ["A learned potential took the relaxation's first steps, and DFT finished it. No distortion of lower symmetry was looked for, except any that an order of spins or orbitals brings, so the crystal may be unstable against one.", "The values with spin–orbit coupling rest on a further run, with no atom moved. All the others leave it out. With Pa to Cm we haven't tested the coupling's effect on the formation energy against measurement, and it can differ much between functionals and between programs.", "The hull is built from a list of measured and predicted phases of these elements, in the same method. Most of those were relaxed by a learned potential and then loosely by DFT, which in a few left the potential's cell as it was.", "In our tests the cohesive energies of Th to Cm missed by up to 1 eV per atom.", "Without spin–orbit coupling, which lowers free atoms of Tl, Pb, Bi and Po, the cohesive energy is too high.", "A label such as K1 counts that element's sites, in the structure's order.", "The formation energy is relative to bcc K, fcc Pb, tetragonal Pa and O₂ molecules.", "Our list of phases has no other structure of this formula, so none was compared.", "Few compounds of Pa have been made, so a missing competing phase is likelier than usual.", "Protactinium has no stable isotope, so this crystal is radioactive.", "Where empty 5f levels set the gap, that in r²SCAN can be far narrower than a hybrid functional's, and we haven't tested it against measurement.", "With spin–orbit coupling a gap in r²SCAN is usually too narrow, so it needn't be nearer the real one than the gap without."], "values": {"formation_energy_eV_per_atom": -2.239, "energy_above_hull_meV_per_atom": 0, "cohesive_energy_eV_per_atom": 4.87, "band_gap_eV": 3.14, "gap_is_direct": false, "least_direct_gap_eV": 3.3, "density_g_per_cm3": 6.06, "volume_Å3_per_atom": 19.6, "magnetic_order": "none", "formation_energy_with_spin_orbit_eV_per_atom": -2.216, "band_gap_with_spin_orbit_eV": 3.02, "least_direct_gap_with_spin_orbit_eV": 3.1, "dimensions_of_bonding": 3, "is_polar": false, "nearest_neighbours_Å": {"Pb–O": 2.17, "Pa–O": 2.18, "K–O": 2.85}, "neighbours": {"K1": "6 O at 2.88 Å", "K2": "9 O (3 at 2.85 and 6 at 3.11 Å)", "Pb": "3 O at 2.17 Å [PbO₃ trigonal pyramid]", "Pa": "6 O at 2.18 Å [PaO₆ octahedron]", "O": "1 Pb at 2.17 Å, 1 Pa at 2.18 Å and 4 K (1 at 2.85, 1 at 2.88 and 2 at 3.11 Å)"}, "shortest_distances_of_other_pairs_Å": {"K–Pb": 3.4, "K–Pa": 3.56}, "lowest_mixture_of_other_formulas": [{"formula": "K2Pb2O3", "space_group": "I2_13", "share_of_atoms": 0.583, "formation_energy_eV_per_atom": -1.42, "structure_is_from": "the Materials Project"}, {"formula": "KPaO3", "space_group": "Pm-3m", "share_of_atoms": 0.417, "formation_energy_eV_per_atom": -3.368, "structure_is_from": "the Materials Project"}], "energy_above_that_mixture_meV_per_atom": -8}, "structure": {"cell": {"a": 6.173, "c": 7.126}, "sites": [["K", "1a", 0, 0, 0], ["K", "2d", "1/3", "2/3", 0.3713], ["Pb", "2d", "1/3", "2/3", 0.8478], ["Pa", "1b", 0, 0, 0.5], ["O", "6i", 0.1643, 0.8357, 0.6802]], "relaxed_in": "r²SCAN", "before_relaxation": {"source": "a calculated one from the Alexandria database", "space_group": "P-3m1", "cell": {"a": 6.27, "c": 7.23}, "sites": [["K", "1a", 0, 0, 0], ["K", "2d", "1/3", "2/3", 0.3698], ["Pb", "2d", "1/3", "2/3", 0.8421], ["Pa", "1b", 0, 0, 0.5], ["O", "6i", 0.1628, 0.8372, 0.6783]]}}, "notes_on_the_results": {"notes": ["Through its 3 O, Pb shares corners with 3 Pa. Through its 6 O, Pa shares corners with 6 Pb. That count leaves out K.", "The relaxed crystal is itself among the listed phases, one from Alexandria.", "No moments survive from a start with parallel spins.", "The band gap is indirect, from a point near k = (0, 0.38, 0.4) to K. The least direct gap lies at a point near k = (0.22, 0.34, 0.42). Here k is in the reciprocal axes of the conventional cell."]}, "run_times": {"relaxation_and_ground_state": ["The learned potential PET-MAD, first guess at the structure, which DFT may not use (12 atoms): 12 s on 4 vCPUs (AMD EPYC).", "r²SCAN single point, 3 runs (12 atoms): from 4 s (36 k-points) to 16 s (4×4×4 k-mesh, spin-polarised) on 4 vCPUs, summing to 35 s.", "r²SCAN relaxation (12 atoms, 4×4×4 k-mesh, 5 steps): 14 s on 4 vCPUs (Intel Xeon).", "r²SCAN single point with band energies, 4 runs (12 atoms, 4×4×4 k-mesh): from 12 s (bands at 19 k-points) to 19 s (bands at 40 k-points) on 4 vCPUs (Intel Xeon), summing to 63 s.", "r²SCAN+SOC single point with band energies, 2 runs (12 atoms, 36 k-points): 5 s (bands at 13 k-points) and 11 s (with a search for the band edges over many further k-points) on 16 vCPUs.", "Together these used 13 vCPU-minutes."]}}